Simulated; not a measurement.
{"formula": "Ca3PdP2", "space_group": "Pnma", "property": "band gap", "method": {"name": "HSE06, without phonons or spin–orbit coupling, but for the values that name the coupling", "program": "dft", "known_error": "In our tests on nine compounds of Pd, Pt or Ir without moments, none an oxide, fluoride or chloride, HSE06 missed the measured gap by 0.3 eV on average, either way."}, "notes": ["HSE06's band edges were sought on its k-mesh, at points where the ground state's bands lie at or near their edges, and where its own levels pointed to a narrower gap. So a place that symmetry doesn't fix is usually taken from those bands, and is only rough.", "Coordinates of k are in the reciprocal axes of the conventional cell."], "structure": {"cell": {"a": 11.334, "b": 4.234, "c": 11.33}, "sites": [["Ca", "4c", 0.0546, 0.25, 0.1228], ["Ca", "4c", 0.2107, 0.25, 0.8093], ["Ca", "4c", 0.3787, 0.25, 0.0542], ["Pd", "4c", 0.1285, 0.25, 0.3667], ["P", "4c", 0.3106, 0.25, 0.4918], ["P", "4c", 0.4836, 0.25, 0.8121]], "relaxed_in": "r²SCAN", "starting_structure": "a calculated one from the Alexandria database"}, "values": {"band_gap_eV": 0.71, "gap_type": "indirect", "valence_top_at": "Γ", "conduction_bottom_at": "near k = (0.37, 0, 0)", "least_direct_gap_eV": 0.76, "least_direct_gap_at": "near k = (0.28, 0, 0)", "band_gap_with_spin_orbit_eV": 0.7}, "ground_state": {"method": "r²SCAN", "program": "dft", "energy_above_hull_meV_per_atom": 11, "band_gap_eV": 0.38, "magnetic_order": "none"}, "notes_on_the_results": {"notes": ["At their nearest, the two edges' k-points lie 0.20 Å⁻¹ apart.", "The gap with spin–orbit coupling is HSE06's, less the 0.01 eV that the coupling takes from the gap in r²SCAN on this structure."]}, "run_times": {"this_property": ["HSE06 single point with band energies (24 atoms, 32 k-points, bands at 4 k-points): 37 s on 32 vCPUs (AMD EPYC).", "r²SCAN+SOC single point with band energies (24 atoms, 32 k-points, with a search for the band edges over many further k-points): 46 s on 16 vCPUs (AMD EPYC).", "Together these used 32 vCPU-minutes.", "Of these, the runs added for a study of the band edges with spin–orbit coupling (methods run: r²SCAN+SOC) used 12 vCPU-minutes.", "A calculation may also rest on runs that weren't added for it."]}}